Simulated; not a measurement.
{"formula": "LiTaO3", "space_group": "R3c", "property": "a dopant's or impurity's charge states, levels and formation energy", "of": {"defect": "interstitial Cu"}, "series": ["Guests between the atoms in LiTaO3 (R3c)", "Cu between the atoms in different crystals"], "results": {"r²SCAN": {"method": {"name": "r²SCAN supercell at one k-point, searched from several starting structures in PBEsol, corrected for its size, and set against HSE06's band edges, with the energies of the states that are stable or nearly so from a larger supercell of 190 atoms", "program": "VASP 6.6.1 for the supercells and the alignment of the band edges, and our DFT code for the host's permittivities, gap in HSE06 and competing phases, with our own scripts for the search, the relaxations and the size correction", "known_error": "As it's run here, against 10 measured levels of interstitials (all in Si or Ge), this method was 0.08 eV off on average, or 7% of the gap (18% at worst), where guessing mid-gap is 27% off. Any that it didn't find in the gap (2) count as at its edge. That passed our mark. The tests of the method as it's run here weren't blind: the calculation, and our rules for which values count, were refined after results on those cases had been seen, though nothing was fitted to them. Formation energies were checked only for 8 interstitial 3d metals in Si, and were 0.43 eV (16%) from measured ones on average, and mostly too low.", "formation_energies": "They are VASP's, all lowered by 0.08 eV, which is our DFT code's difference from it on single points at a charge of +2, each with its own elements. That is because VASP's PAW files here are lighter. At a charge of +5 the shifted energy still lies about 0.12 eV above our DFT code's."}, "values": {"host_band_gap_in_HSE06_eV": 5.44, "stable_charges": [3, 2, 1, 0], "further_charges_may_be_stable": true, "transition_levels": [{"charges": "+3/+2", "above_valence_band_eV": 1.89, "below_conduction_band_eV": 3.55}, {"charges": "+2/+1", "above_valence_band_eV": 2.85, "below_conduction_band_eV": 2.59}, {"charges": "+1/0", "above_valence_band_eV": null, "below_conduction_band_eV": null}], "formation_energy_with_fermi_level_at_valence_band_top_eV": {"+3": -6.07, "+2": -4.18, "+1": -1.34, "0": null}, "formation_energy_with_fermi_level_in_mid_gap_eV": 1.25, "growth_for_these_energies": {"favours_the_defect": "most", "chemical_potentials_from_elements_at_0_K_eV": {"Cu": 0.0}, "in_equilibrium_with": ["elemental Cu"]}, "unpaired_electrons": {"+3": 2, "+2": 1, "+1": 0, "0": 1}, "capture_of_a_carrier": {"charge_before": 1, "captures": "hole", "zero_phonon_line_eV": 2.85, "relaxation_energy_eV": 1.12, "mean_phonon_energy_meV": 49, "huang_rhys_factor": 23.1, "classical_barrier_to_nonradiative_capture_eV": 0.66, "emission_peak_if_radiative_eV": 1.72, "emission_width_at_300_K_eV": 0.64}}, "bader_charges": {"method": "Bader's partition of r²SCAN's density in our DFT code, on VASP's structures and spins, in units of e. They are usually much smaller than formal charges.", "by_the_cell's_charge": {"+5": {"guest": 1.55, "nearest_neighbours": [{"element": "O", "count": 6, "mean_charge": -1.11, "in_the_perfect_crystal": -1.32}]}, "+3": {"guest": 1.47, "nearest_neighbours": [{"element": "O", "count": 6, "mean_charge": -1.25, "in_the_perfect_crystal": -1.32}]}, "+2": {"guest": 1.25, "nearest_neighbours": [{"element": "O", "count": 6, "mean_charge": -1.3, "in_the_perfect_crystal": -1.32}]}, "+1": {"guest": 0.8, "nearest_neighbours": [{"element": "O", "count": 3, "mean_charge": -1.3, "in_the_perfect_crystal": -1.32}]}}}, "second_code": {"method": "Our DFT code repeated the stable states in r²SCAN as single points on VASP's structures and spins, with its own PAW files and its own energies of the elements. It then searched each for a lower electronic state, with the spin free and the atoms held. The structures, the band edges, any change in a larger supercell and any hydrogen-like estimate are taken from the first calculation, so those aren't checked. For a localised carrier only the closed shell at its structure was repeated, since its energy is taken from that.", "levels_above_valence_band": {"(+3/+2)": {"VASP_eV": 1.89, "dft_eV": 1.94, "difference_as_percent_of_the_gap": 1.0}, "(+2/+1)": {"VASP_eV": 2.85, "dft_eV": 2.92, "difference_as_percent_of_the_gap": 1.3}}, "formation_energy_from_the_elements_in_mid_gap": {"VASP_eV": 1.33, "dft_eV": 1.25, "difference_as_percent": -5.7}, "search_by_charge": {"+5": "It found no state more than 0.05 eV lower.", "+3": "It found no state more than 0.05 eV lower.", "+2": "It found no state more than 0.05 eV lower.", "+1": "It found no state more than 0.05 eV lower."}}, "g0w0": {"method": "Our DFT code ran G₀W₀ from r²SCAN, without spin–orbit coupling, on the host's own cell, with a k-mesh of 3×3×3, and on the defect's closed shells, with the supercell's 80 sites and one k-point. A closed shell's quasiparticle gives the level with the atoms held, and our own code corrects that for the cell's size, taking its charge as a point. VASP's energy of the relaxation that follows is added where an electron leaves, and subtracted where one arrives. A level that takes several electrons at once is the mean of its steps. These levels weren't converged in the cell's size or checked against measurements, and a d or f level can depend strongly on the functional from which G₀W₀ starts.", "host's_gap_eV": 5.8, "levels": {"(+2/+1)": {"r²SCAN's_level_as_percent_of_HSE06's_gap": 52, "G₀W₀'s_level_above_its_valence_band_eV": 3.73, "as_percent_of_its_gap": 64, "steps": [{"from_charge": 1, "to_charge": 2, "G₀W₀'s_level_with_the_atoms_held_eV": 2.66, "r²SCAN's_relaxation_energy_eV": 1.12, "change_in_a_larger_supercell_eV": -0.05}]}}}}, "HSE06": {"method": {"name": "HSE06 supercell at one k-point, with the atoms relaxed from where r²SCAN left them after a search in PBEsol, and also from where the other hybrid did, and corrected for its size, with r²SCAN's changes of energy in a larger supercell of 190 atoms", "program": "Our DFT code, after the semilocal runs in VASP 6.6.1, with our own scripts for the search, the relaxations and the size correction", "known_error": "As it's run here, against 9 measured levels of interstitials (all in Si or Ge), this method was 0.13 eV off on average, or 12% of the gap (28% at worst), where guessing mid-gap is 26% off. Any that it didn't find in the gap (2) count as at its edge. That missed our pass mark, since it lacked over a fifth of the levels. It gave no value for 1 more. The tests of the method as it's run here weren't blind: the calculation, and our rules for which values count, were refined after results on those cases had been seen, though nothing was fitted to them."}, "values": {"host_band_gap_eV": 5.43, "stable_charges": [3, 2, 1, 0], "further_charges_may_be_stable": true, "transition_levels": [{"charges": "+3/+2", "above_valence_band_eV": 1.41, "below_conduction_band_eV": 4.02}, {"charges": "+2/+1", "above_valence_band_eV": 2.99, "below_conduction_band_eV": 2.43}, {"charges": "+1/0", "above_valence_band_eV": null, "below_conduction_band_eV": null}], "capture_of_a_carrier": {"charge_before": 1, "captures": "hole", "zero_phonon_line_eV": 2.99, "relaxation_energy_eV": 1.31, "mean_phonon_energy_meV": 54, "huang_rhys_factor": 24.1, "classical_barrier_to_nonradiative_capture_eV": 0.55, "emission_peak_if_radiative_eV": 1.69, "emission_width_at_300_K_eV": 0.71}}}, "DD-RSH-CAM": {"method": {"name": "DD-RSH-CAM supercell at one k-point, with the atoms relaxed from where r²SCAN left them after a search in PBEsol, and also from where the other hybrid did, and corrected for its size, with r²SCAN's changes of energy in a larger supercell of 190 atoms", "program": "Our DFT code, after the semilocal runs in VASP 6.6.1, with our own scripts for the search, the relaxations and the size correction", "known_error": "As it's run here, against 9 measured levels of interstitials (all in Si or Ge), this method was 0.23 eV off on average, or 20% of the gap (54% at worst), and mostly too high, where guessing mid-gap is 26% off. Any that it didn't find in the gap (2) count as at its edge. That missed our pass mark, since it lacked over a fifth of the levels. It gave no value for 1 more. The tests of the method as it's run here weren't blind: the calculation, and our rules for which values count, were refined after results on those cases had been seen, though nothing was fitted to them."}, "values": {"stable_charges": null, "transition_levels": null}}}, "agreement": "The functionals r²SCAN and HSE06 agree that this defect can turn positive (a donor level), and that it is stable at a charge of +3, +2, +1 and 0. A level counts here however deep it is, and needn't dope the crystal. Further charges may be stable in each. The defect has no settled list of charges in DD-RSH-CAM. Of the levels that can be compared, (+3/+2) differs most: r²SCAN and HSE06 put it 35% and 26% of the way up their gaps, and differ by 9% of the gap. Levels that aren't settled in r²SCAN, HSE06 and DD-RSH-CAM are left out of this comparison, and may differ more. These results aren't independent: the hybrids start from r²SCAN's structures and spins, or from each other's, and try no other charge, and r²SCAN takes HSE06's band edges. At a charge of +5 their spins differ, with a net moment of 0 μB in r²SCAN, 4 μB in HSE06 and 0 μB in DD-RSH-CAM.", "formation_energy_from_the_elements_in_mid_gap": {"about": "The guest comes from its element at 0 K, and any atom that it replaces returns to its own, so no compound limits their chemical potentials. The Fermi level is in the middle of HSE06's gap, and each method has its own lowest charge there. The elements have r²SCAN's structures and magnetic orders in each method, but for weak moments and moves worth under 0.05 eV, and any change that r²SCAN found in a larger supercell is added in each. Unless it's noted otherwise, the r²SCAN and rev-vdW-DF2 values are VASP's, shifted by our DFT code's difference from it on single points in r²SCAN. The HSE06 value comes from the same code and supercells as its levels, with no dispersion forces. The rev-vdW-DF2 value comes from single points in VASP on r²SCAN's structures and spins, at each charge within 0.5 eV of the lowest in r²SCAN. HSE06's and rev-vdW-DF2's formation energies haven't been checked against measurements. The charge in mid-gap is +2 in r²SCAN, +2 in HSE06, +1 in rev-vdW-DF2.", "r²SCAN": {"program": "VASP, shifted towards our DFT code", "charge": 2, "energy_eV": 1.25}, "HSE06": {"program": "our DFT code", "charge": 2, "energy_eV": 0.96, "by_charge_with_fermi_level_at_valence_band_top_eV": {"+3": -5.88, "+2": -4.46, "+1": -1.47}}, "rev-vdW-DF2": {"program": "VASP, shifted towards our DFT code", "charge": 1, "energy_eV": 1.42}, "agreement": {"on_the_sign": "they agree", "spread_eV": 0.46, "spread_as_percent_of_the_mean_size": 38}}, "explaining_quantities": {"about": "These are for the first supercell, and the charges that came out stable, except those whose energy is only an estimate. Each functional relaxes from the last one's structure, and stops once it's predicted to gain under 8 meV more (16 in r²SCAN, after its first step), so distances may be a few hundredths of an Å off its own minimum, or still the last one's. One k-point can split bonds that should be equal, by as much as 6% for a soft centre in a narrow gap, and so a splitting of that size doesn't show a real distortion. A guest's move off its site may be false too. Orbitals are Kohn–Sham ones at the supercell's one k-point, which misses the band edges, and count from that functional's own valence-band top with no correction for the cell's charge, so they aren't transition levels. The nearest atoms needn't all be bonded.", "host_band_edges_on_r²SCAN's_structure_with_the_mean_potentials_aligned": {"r²SCAN": {"valence_band_top_eV": 0.0, "conduction_band_bottom_eV": 4.33}, "HSE06": {"valence_band_top_eV": -0.72, "conduction_band_bottom_eV": 4.71}}, "host_static_permittivity_in_r²SCAN_principal_values": [34.2, 39.5, 39.5], "r²SCAN": {"moments_and_shares": "within VASP's atomic spheres", "by_charge": {"+5": {"is_settled": false, "nearest_atoms_Å": {"O": [1.91, 1.91, 1.93, 1.94, 1.94, 1.96]}, "largest_move_of_a_host_atom_Å": 3.07, "the_cell's_moment_μB": 0, "highest_filled_orbital": {"eV": -0.04, "percent_on_the_guest": 0}, "lowest_empty_orbital": {"eV": 0.39, "percent_on_the_guest": 33}}, "+3": {"nearest_atoms_Å": {"O": [2.0, 2.0, 2.02, 2.02, 2.04, 2.05]}, "largest_move_of_a_host_atom_Å": 3.06, "the_cell's_moment_μB": 2, "moment_on_the_guest_μB": 0.94, "highest_filled_orbital": {"eV": 0.04, "percent_on_the_guest": 19}, "lowest_empty_orbital": {"eV": 1.54, "percent_on_the_guest": 54}}, "+2": {"nearest_atoms_Å": {"O": [1.97, 2.02, 2.03, 2.09, 2.23, 2.34]}, "largest_move_of_a_host_atom_Å": 3.07, "the_cell's_moment_μB": 1, "moment_on_the_guest_μB": 0.68, "highest_filled_orbital": {"eV": 1.34, "percent_on_the_guest": 67}, "lowest_empty_orbital": {"eV": 2.26, "percent_on_the_guest": 72}}, "+1": {"nearest_atoms_Å": {"O": [1.96, 1.98, 2.0, 2.75]}, "largest_move_of_a_host_atom_Å": 3.06, "the_cell's_moment_μB": 0, "highest_filled_orbital": {"eV": 2.49, "percent_on_the_guest": 85}, "lowest_empty_orbital": {"eV": 4.37, "percent_on_the_guest": 0}}, "0": {"is_settled": false, "nearest_atoms_Å": {"O": [1.95, 1.97, 2.01, 2.77]}, "largest_move_of_a_host_atom_Å": 3.06, "percent_of_the_trapped_carrier_on_the_guest": 0}}}, "HSE06": {"moments_and_shares": "Hirshfeld's and Voronoi's, in our DFT code", "by_charge": {"+5": {"is_settled": false, "nearest_atoms_Å": {"O": [1.97, 1.98, 1.99, 2.0, 2.0, 2.03]}, "largest_move_of_a_host_atom_Å": 3.0, "the_cell's_moment_μB": 4, "moment_on_the_guest_μB": 1.07, "highest_filled_orbital": {"eV": -0.09, "percent_on_the_guest": 0}, "lowest_empty_orbital": {"eV": 2.08, "percent_on_the_guest": 3}}, "+3": {"nearest_atoms_Å": {"O": [1.99, 2.0, 2.0, 2.01, 2.02, 2.02]}, "largest_move_of_a_host_atom_Å": 3.07, "the_cell's_moment_μB": 2, "moment_on_the_guest_μB": 1.06, "highest_filled_orbital": {"eV": -0.06, "percent_on_the_guest": 0}, "lowest_empty_orbital": {"eV": 2.85, "percent_on_the_guest": 51}}, "+2": {"nearest_atoms_Å": {"O": [1.98, 2.02, 2.04, 2.11, 2.22, 2.32]}, "largest_move_of_a_host_atom_Å": 3.07, "the_cell's_moment_μB": 1, "moment_on_the_guest_μB": 0.77, "highest_filled_orbital": {"eV": 0.58, "percent_on_the_guest": 34}, "lowest_empty_orbital": {"eV": 4.21, "percent_on_the_guest": 70}}, "+1": {"nearest_atoms_Å": {"O": [2.0, 2.01, 2.03, 2.76]}, "largest_move_of_a_host_atom_Å": 3.06, "the_cell's_moment_μB": 0, "highest_filled_orbital": {"eV": 2.17, "percent_on_the_guest": 78}, "lowest_empty_orbital": {"eV": 5.5, "percent_on_the_guest": 0}}}}, "DD-RSH-CAM": {"moments_and_shares": "Hirshfeld's and Voronoi's, in our DFT code", "by_charge": {"+5": {"is_settled": false, "nearest_atoms_Å": {"O": [1.95, 1.96, 1.96, 1.97, 1.97, 1.98]}, "largest_move_of_a_host_atom_Å": 3.05, "the_cell's_moment_μB": 0, "moment_on_the_guest_μB": 1.34, "highest_filled_orbital": {"eV": -0.01, "percent_on_the_guest": 0}, "lowest_empty_orbital": {"eV": 3.44, "percent_on_the_guest": 1}}, "+3": {"is_settled": false, "nearest_atoms_Å": {"O": [1.97, 1.98, 1.99, 1.99, 1.99, 2.0]}, "largest_move_of_a_host_atom_Å": 3.07, "the_cell's_moment_μB": 2, "moment_on_the_guest_μB": 1.33, "highest_filled_orbital": {"eV": -0.06, "percent_on_the_guest": 0}, "lowest_empty_orbital": {"eV": 5.01, "percent_on_the_guest": 60}}, "+2": {"is_settled": false, "nearest_atoms_Å": {"O": [1.98, 2.04, 2.05, 2.1, 2.21, 2.3]}, "largest_move_of_a_host_atom_Å": 3.08, "the_cell's_moment_μB": 1, "moment_on_the_guest_μB": 0.89, "highest_filled_orbital": {"eV": 0.16, "percent_on_the_guest": 12}, "lowest_empty_orbital": {"eV": 6.66, "percent_on_the_guest": 1}}, "+1": {"is_settled": false, "nearest_atoms_Å": {"O": [2.03, 2.04, 2.05, 2.74]}, "largest_move_of_a_host_atom_Å": 3.06, "the_cell's_moment_μB": 0, "highest_filled_orbital": {"eV": 1.63, "percent_on_the_guest": 74}, "lowest_empty_orbital": {"eV": 6.64, "percent_on_the_guest": 0}}, "0": {"is_settled": false, "nearest_atoms_Å": {"O": [2.03, 2.03, 2.07, 2.75]}, "largest_move_of_a_host_atom_Å": 3.06, "the_cell's_moment_μB": 1, "moment_on_the_guest_μB": 0.0, "highest_filled_orbital": {"eV": 5.32, "percent_on_the_guest": 0}, "lowest_empty_orbital": {"eV": 6.55, "percent_on_the_guest": 0}}}}}, "structure": {"host": {"relaxed_in": "r²SCAN", "relaxed_by": "our DFT code", "cell": {"a": 5.137, "c": 13.801}, "sites": [["Li", "6a", 0, 0, 0], ["Ta", "6a", 0, 0, 0.2171], ["O", "18b", 0.0471, 0.3436, 0.286]], "starting_structure": "a measured one from the Crystallography Open Database"}, "defect_in_r²SCAN": {"supercell_vectors_Å": [[5.137, -8.898, 0.0], [-5.137, -8.898, 0.0], [-5.137, -2.966, -9.201]], "the_16_nearest_atoms_from_the_guest_by_charge_Å": {"+5, not settled": [["O", 0.6, -1.32, 1.24], ["O", 0.85, 1.19, 1.24], ["O", -1.49, 0.11, 1.22], ["O", 1.73, 0.02, -0.88], ["O", -0.85, 1.52, -0.88], ["O", -0.92, -1.49, -0.87], ["Ta", -0.01, 0.0, 2.86], ["Li", -2.61, -1.43, 0.4], ["Ta", -0.06, -3.1, 0.31], ["Ta", -2.65, 1.63, 0.3], ["Ta", 2.71, 1.51, 0.35], ["O", -3.15, 0.07, -0.98], ["O", 1.5, -2.78, -0.96], ["O", 1.7, 2.73, -0.96], ["Li", 2.62, -1.45, 1.9], ["Ta", 2.56, -1.52, -1.94]], "+3": [["O", 1.81, 0.03, -0.84], ["O", -0.9, 1.58, -0.83], ["O", 0.62, -1.37, 1.35], ["O", -0.94, -1.58, -0.84], ["O", 0.89, 1.23, 1.36], ["O", -1.54, 0.1, 1.34], ["Ta", -0.01, 0.0, 2.87], ["Li", -2.59, -1.44, 0.49], ["Ta", -0.02, -3.04, 0.42], ["Ta", -2.62, 1.57, 0.41], ["Ta", 2.66, 1.51, 0.46], ["O", -3.15, 0.04, -0.89], ["O", 1.53, -2.78, -0.88], ["O", 1.69, 2.75, -0.88], ["Ta", 2.58, -1.48, -1.84], ["Ta", 0.07, 2.98, -1.85]], "+2": [["O", -0.93, 1.59, -0.7], ["O", 0.59, -1.31, 1.43], ["O", -1.01, -1.61, -0.73], ["O", 1.95, 0.11, -0.74], ["O", 0.9, 1.32, 1.56], ["O", -1.69, 0.14, 1.61], ["Ta", -0.04, 0.04, 2.94], ["Ta", -0.03, -2.99, 0.56], ["Li", -2.61, -1.42, 0.63], ["Ta", 2.6, 1.55, 0.63], ["Ta", -2.63, 1.54, 0.6], ["O", 1.53, -2.74, -0.74], ["O", -3.18, 0.05, -0.72], ["O", 1.66, 2.8, -0.72], ["Ta", 2.57, -1.44, -1.7], ["O", 1.0, -1.26, -3.03]], "+1": [["O", 1.95, 0.14, -0.11], ["O", -1.03, -1.68, -0.09], ["O", -1.02, 1.71, -0.08], ["O", 0.63, -1.42, 2.27], ["O", 0.92, 1.35, 2.28], ["O", -1.69, 0.13, 2.26], ["O", 0.97, -1.26, -2.39], ["O", 0.63, 1.6, -2.4], ["O", -1.69, -0.12, -2.44], ["Ta", 2.55, -1.43, -1.06], ["O", 1.52, -2.74, -0.08], ["Ta", -0.01, -2.9, 1.25], ["O", -3.18, 0.05, -0.08], ["Ta", 0.01, 3.03, -1.05], ["Li", -2.6, -1.43, 1.28], ["Ta", 2.53, 1.55, 1.29]], "0, not settled": [["O", 1.94, 0.17, -0.12], ["O", -1.04, -1.67, -0.1], ["O", -1.03, 1.73, -0.1], ["O", 0.59, -1.4, 2.32], ["O", 0.92, 1.4, 2.26], ["O", -1.71, 0.15, 2.25], ["O", 0.96, -1.23, -2.42], ["O", 0.63, 1.62, -2.42], ["O", -1.69, -0.09, -2.45], ["Ta", 2.55, -1.42, -1.08], ["O", 1.55, -2.7, -0.09], ["Ta", -0.02, -2.94, 1.17], ["O", -3.19, 0.06, -0.09], ["Li", -2.61, -1.41, 1.27], ["Ta", 0.0, 3.05, -1.07], ["Ta", 2.54, 1.58, 1.27]]}}}, "notes": {"on all the methods": ["Charges from +5 to −1 were calculated, in a supercell of 80 atoms whose images lie 10.3 Å apart. There, at one mean-value k-point, away from Γ, VASP relaxed 95 defect structures with PBEsol, and then, with r²SCAN, the best at each charge that the defect held. A relaxation stops, often at its first step in the second functional, once it is predicted to gain under 4 meV more in the first or 8 meV in the second (16 after its first step), and that gain is counted. One that runs out of steps may have up to 50 meV left. The size correction (after Kumagai and Oba) uses a static permittivity of 34 to 39 by axis. Of the structures in PBEsol, 52 began from random places, at charges of +5, +4, +3, +2 and +1. Where PBEsol left other forms near the best there, the lowest few were relaxed in r²SCAN too. Last, eight in PBEsol began from the best structure of a nearby charge. That stage, with its finds carried to nearby charges, lowered the first supercell's own state by 0.09 eV at +3, 0.32 eV at +2 and 0.45 eV at +1. Since the first supercell's size can decide between close structures, four more of them, at charges of +5 and +4, were relaxed in r²SCAN in a larger one too. For the charge +5 such a structure lies 0.18 eV (3% of HSE06's gap) below the earlier choice there, and 0.21 eV above it in the first supercell. It takes that one's place in both cells. A structure that was replaced didn't go on to the hybrids, in which it could be the lower.", "Only its likeliest places and some random ones were calculated, so a lower one may have been missed.", "A guest that takes a host atom's site, and leaves that atom between the others, can count as this defect too, but the search often misses such forms. The values aren't compared with those of the two as separate defects, which may cost less.", "Every value leaves out spin–orbit coupling, which in r²SCAN narrows the host's gap by 0.12 eV (3%).", "The host was relaxed with its symmetry kept. On a coarser k-mesh that both codes took, VASP's gap with the supercell's PAW files differs from our DFT code's in HSE06 by −0.098 eV (−1.8%), and in DD-RSH-CAM by −0.198 eV (−3.0%). The conduction-band bottom is set by our DFT code's gap, so depths below it from VASP's cells would change by as much against VASP's own.", "DD-RSH-CAM's share of exact exchange comes from the electronic permittivity in r²SCAN, and wasn't made self-consistent. Fitted to the screening in the random-phase approximation on r²SCAN's bands, its inverse range is 1.42 Å⁻¹.", "The search can still miss a lower structure. In 91 settled defects of a random sample, twelve further random starting structures at each charge that they held lowered the least energy at some Fermi level by over 0.1 eV in 11, in r²SCAN's first supercell. The median of those falls was 0.4 eV (17% of the gap), and the largest 1.9 eV. Counting unstable charges too, 27 of 424 states fell by over 0.1 eV. This record's values include no such further random structures.", "At a charge of +3, +2 and +1, the stage with random starts replaced the search's earlier state, for a gain of under 0.5 eV. That earlier state didn't go on to any larger supercell or hybrid, where it could be the lower. ", "To scale any error here, 0.1 eV is 1.8% of this crystal's gap in HSE06. The tests and other runs of ours that the methods' notes cite mostly used earlier builds of the programs."], "on r²SCAN": ["Aligned by the mean electrostatic potential, HSE06's valence-band top lies 0.72 eV below r²SCAN's, and its conduction-band bottom 0.38 eV above r²SCAN's, whose gap is 4.33 eV with the supercell's settings. Unless it is said below, a deep level stays put while those edges move, so its depth changes by that edge's shift.", "With r²SCAN, VASP also relaxed the states that are stable or nearly so in a larger supercell, of 190 atoms whose images lie 13.7 Å apart, and corrected them likewise. That changed their energies by +0.11 eV at +5, +0.25 eV at +4, +0.03 eV at +3, +0.05 eV at +2, 0.00 eV at +1 and −0.12 eV at 0 with the electron trapped. The results include those changes, while the structures and the relaxation that follows a capture are the first cell's. Any other charge takes the change of the nearest one that was repeated without a trapped carrier, or of that one's earlier structure where the larger cell chose another. Counting from the valence-band top, and with the structures that the larger cell chose, the first cell alone gave (+5/+4) at 0.50 eV; (+4/+3) at 0.73 eV; (+3/+2) at 1.86 eV; (+2/+1) at 2.90 eV; (+1/0) at 5.22 eV. Not all of that is settled. A still larger cell might move (+1/0) by up to as much again, either way.", "It isn't known whether the defect can turn negative.", "At a charge of +1, it has 3 O at 1.96 to 2.00 Å, and one Li atom has moved 3.1 Å away from it. At a charge of +2, with one unpaired electron and 69% of the atoms' spin on one Cu, it has 6 O at 1.97 to 2.34 Å, and one Li atom has moved 3.1 Å away from it. At a charge of +3, with two unpaired electrons and 49% of the atoms' spin on one Cu, it has 6 O at 2.00 to 2.05 Å, and one Li atom has moved 3.1 Å away from it. At a charge of +5, it has 6 O at 1.91 to 1.96 Å, and one Li atom has moved 3.1 Å away from it. At a charge of 0 the defect has the localised electron. 45% of its orbital is on one Ta, with 32% in all on four more Ta nearby. The first Ta's 6 bonds to O, of 1.91 to 2.08 Å, change by between −0.03 and +0.10 Å.", "At a charge of +1 the defect can capture a hole from the valence-band top, which frees 2.85 eV. The atoms then move, by 5.6 amu^½ Å in mass-weighted distance, and give 1.12 eV to phonons, so the emission peaks at 1.72 eV. Of that relaxation, 0.42 eV is the correction for the cell's size, mostly for the ions' polarisation beyond it. The motion and its forces are only those within the cell. By the forces that set off that motion, the phonons' mean energy is 49 meV, and so the Huang–Rhys factor is 23. That makes the band 0.55 eV wide at half its height in the cold, and 0.64 eV at 300 K. The two states' parabolas cross 0.66 eV up, which is the classical barrier to capture without light. Any error in HSE06's gap passes into these energies. Stiff modes rule the phonons' mean energy, so the Huang–Rhys factor is a lower bound. This isn't the light of a transition within Cu's own d or f shells, which wasn't calculated. The hole is taken from its band's edge, though by this method it first traps itself in this crystal, by 0.79 eV, which would lower the zero-phonon line by as much. In our tests of an earlier version of this method in GaN, emission peaks were 0.15 to 0.9 eV too low, or 4 to 26% of its gap.", "Where Cu has a partly filled d or f shell, its levels are less sure, since r²SCAN misplaces such a shell. At a charge of +5 the correction for the cell's size is 1.7 eV. It takes the charge as a point, and hasn't been tested here at so high a charge, so what rests on that state is less sure than usual.", "At a charge of 0 the electron is loosely trapped. In our tests such ones came out up to 1.1 eV deeper than in HSE06, so that charge's energy and levels aren't settled. At a charge of +5, but for the move of the valence-band top to HSE06's, holes are bound hardly more deeply than in the perfect crystal, if at all, and may lie on the host. So that charge isn't counted. Whether a charge more positive than +3 is stable isn't known, since that turns on an energy that this method can't give.", "These numbers aren't settled, and are only for information. With the Fermi level at the valence-band top, the formation energy came out at −7.22 eV at a charge of +5, −6.58 eV at +4 and 3.77 eV at 0. A localised carrier's energy is from an orbital of the distorted cell without it, and moves with its band edge from r²SCAN to HSE06. Counted from the valence-band top, the runs put the level (+5/+3) at 0.57 eV and the level (+1/0) at 5.10 eV.", "With the Fermi level less than 2.09 eV above the valence-band top its energy is below zero, so it would form until it had pushed the Fermi level back.", "In such a compound of Ta, HSE06's gap may be too wide as well as too narrow, and the levels' depths err with it. The edges' error also passes into the formation energies of charged states, and of those with a shallow or localised carrier.", "The chemical potentials rest on energies at 0 K in r²SCAN, by our DFT code, of the elements, the host and any competing phases, each relaxed within its symmetry and searched for lower magnetic states in small cells. Those phases were picked from lists of known and predicted crystals by earlier calculations and learned potentials' estimates, so one may have been missed. Unmeasured cells that seem to be only the host with a little of the guest weren't counted.", "No charge more positive than +5 was calculated, though it may reach one, so a level may be missing, and the formation energy too high.", "At a charge of +5, +3, +2, +1 and 0 it has in effect taken one Li's site in the first supercell, so the atom without a site is the host's.", "Only the nearest neighbours are listed, so longer bonds may be left out."], "on HSE06": ["Our DFT code then relaxed the perfect cell and eight of the defect's structures in HSE06, on the same lattice. The perfect cell's atoms moved by up to 0.02 Å, which gained 0.08 eV, and the defect's structures were given the same moves beforehand. The valence-band top and the gap of 5.43 eV are HSE06's by our DFT code for the crystal's own cell, whose atoms were relaxed likewise, but on a k-mesh and with its symmetry kept. That narrowed the gap by 0.01 eV.", "The study in r²SCAN has these doubts. At a charge of 0 the electron is loosely trapped. In our tests such ones came out up to 1.1 eV deeper than in HSE06, so that charge's energy and levels aren't settled. At a charge of +5, but for the move of the valence-band top to HSE06's, holes are bound hardly more deeply than in the perfect crystal, if at all, and may lie on the host. So that charge isn't counted. Whether a charge more positive than +3 is stable isn't known, since that turns on an energy that this method can't give. The hybrid started only from its structures and what those became in the other hybrid, so a level beside a charge of +5 isn't settled here either.", "At a charge of +5 the last holes include some on the host's atoms, up to 3.7 Å from the guest. Their level of 0.39 eV is hardly deeper, if at all, than that of a hole in the perfect crystal, which we estimate at 0.59 eV. So that charge isn't counted. Whether a charge more positive than +3 is stable isn't known.", "At each structure's end our DFT code searched for a lower electronic state, with the net spin free. The atoms were held in that search, so it can miss a state that is lower only once they have moved. At a charge of +5 the state that counts is that search's, with four unpaired electrons, and lies 0.09 eV below the state with no net spin from which the search began, which is part of its gain on relaxing.", "At a charge of +5 the defect was also relaxed from the structure and spin that it has in DD-RSH-CAM, which gave the state that counts, whose gain on relaxing is from there. At a charge of +4 the defect was also relaxed from the structure and spin that it has in DD-RSH-CAM, which gave no clearly lower state that it holds tightly.", "With r²SCAN, VASP also relaxed the states that are stable or nearly so in a larger supercell, of 190 atoms whose images lie 13.7 Å apart, and corrected them likewise. That changed their energies by +0.11 eV at +5, +0.25 eV at +4, +0.03 eV at +3, +0.05 eV at +2, 0.00 eV at +1 and −0.12 eV at 0. HSE06 wasn't run in that cell, and its energies at those charges are given the same changes. A still larger cell might move a level by up to as much again, either way. Any other charge takes the change of the nearest one that was repeated without a trapped carrier, or of that one's earlier structure where the larger cell chose another. Where its own electron is spread and not trapped, that state takes the change of the one without it.", "As the Fermi level rises through the gap, the defect's charge seems to go from +5 to +3, then +2, then +1, then 0. (+5/+3) isn't settled, and came out 0.39 eV above the valence-band top and 5.04 eV below the conduction-band bottom. It takes more than one electron at once (negative U), and there the charge +4 lies 0.22 eV higher. (+3/+2) lies 1.41 eV above the valence-band top and 4.02 eV below the conduction-band bottom. (+2/+1) lies 2.99 eV above the valence-band top and 2.43 eV below the conduction-band bottom. (+1/0) isn't settled: at a charge of 0, the study in r²SCAN, with self-interaction taken out, traps its electron, and the hybrid binds it less than that study does, and by under 0.6 eV if at all, starting from a structure from that study. It isn't known whether the defect can turn negative.", "Counting from the valence-band top, the study from r²SCAN's energies, in HSE06's gap of 5.44 eV on r²SCAN's structure, has (+5/+3) at 0.57 eV; (+3/+2) at 1.89 eV; (+2/+1) at 2.85 eV; (+1/0) at 5.10 eV. That study's energy at a charge of 0 isn't plain r²SCAN's, whose self-interaction tends to spread a carrier. The trapped electron's energy is taken from its orbital, as calculated in the same structure without that carrier. Not all of that study's levels are settled.", "At a charge of +1, it has 3 O at 2.00 to 2.03 Å, and one Li atom has moved 3.1 Å away from it. At a charge of +2, with one unpaired electron and 77% of the atoms' spin on one Cu, it has 6 O at 1.98 to 2.32 Å, and one Li atom has moved 3.1 Å away from it. At a charge of +3, with two unpaired electrons and 53% of the atoms' spin on one Cu, it has 6 O at 1.99 to 2.02 Å, and one Li atom has moved 3.1 Å away from it. At a charge of +5, with four unpaired electrons and 68% of the atoms' spin on one Cu and two O, it has 6 O at 1.97 to 2.03 Å, and one Li atom has moved 3.0 Å away from it.", "The defect's own relaxation in HSE06 gained 0.66 eV at +5, 0.05 eV at +4, 0.03 eV at +3, 0.01 eV at +2 and 0.02 eV at +1. With self-interaction taken out, the study in r²SCAN traps an electron 0.33 eV from the conduction-band bottom, at a charge of 0. Methods can differ by half an eV or more on such a carrier, even on one structure.", "At a charge of +1 the defect can capture a hole from the valence-band top, which frees 2.99 eV. The atoms then move, by 5.7 amu^½ Å in mass-weighted distance, and give 1.31 eV to phonons, so the emission peaks at 1.69 eV. Of that relaxation, 0.42 eV is the correction for the cell's size, mostly for the ions' polarisation beyond it. The motion and its forces are only those within the cell. By the forces that set off that motion, the phonons' mean energy is 54 meV, and so the Huang–Rhys factor is 24. That makes the band 0.63 eV wide at half its height in the cold, and 0.71 eV at 300 K. The two states' parabolas cross 0.55 eV up, which is the classical barrier to capture without light. Any error in HSE06's gap passes into these energies. Stiff modes rule the phonons' mean energy, so the Huang–Rhys factor is a lower bound. This isn't the light of a transition within Cu's own d or f shells, which wasn't calculated. This hybrid's light, as it's calculated here, wasn't checked against measurement.", "Where Cu has a partly filled d or f shell, its levels are less sure, since its starting structures and spins come from semilocal functionals, and a hybrid too can misplace such a shell. At a charge of +5 the correction for the cell's size is 0.8 eV. It takes the charge as a point, and hasn't been tested here at so high a charge, so what rests on that state is less sure than usual.", "These further numbers aren't settled. A state at a charge of 0 isn't counted, since a carrier is bound less than in r²SCAN with its self-interaction taken out. If it is counted, then by HSE06's own states, at +5, +4, +3, +2, +1 and 0, (+1/0) lies 0.17 eV below the conduction-band bottom. The energy of so spread an electron depends on the cell. At its one k-point, the perfect crystal's lowest empty level lies 0.20 eV above the conduction-band bottom, and the electron gains up to 0.16 eV by exchange with itself.", "No starting structure put a second electron into the first one's distortion, so a state with two may lie lower than any here, which would deepen its level or add one.", "In such a compound of Ta, HSE06's gap may be too wide as well as too narrow, and the levels' depths err with it.", "The search can miss holes that are trapped on separate anions, and the hybrid was given a further start for them only where its notes say so, on one choice of atoms. So a state with several holes may lie lower than any here, by some tenths of an eV or more, which would move or add levels on the valence band's side.", "At a charge of +5, +3, +2 and +1 it has in effect taken one Li's site in the first supercell, so the atom without a site is the host's.", "Only the nearest neighbours are listed, so longer bonds may be left out."], "on DD-RSH-CAM": ["Our DFT code then relaxed the perfect cell and eight of the defect's structures in DD-RSH-CAM, on the same lattice. The perfect cell's atoms moved by up to 0.04 Å, which gained 0.30 eV, and the defect's structures were given the same moves beforehand. The valence-band top and the gap of 6.54 eV are DD-RSH-CAM's by our DFT code for the crystal's own cell, whose atoms were relaxed likewise, but on a k-mesh and with its symmetry kept. That narrowed the gap by 0.01 eV. DD-RSH-CAM's share of exact exchange falls from 100% at short range to 22% at long range, which is the inverse of the crystal's electronic permittivity, and is half way between at 0.3 Å. Where a band edge is made of d levels whose shell isn't full, DD-RSH-CAM's gap can be far too wide: by 1 to 3 eV in the monoxides from MnO to NiO (Liu et al., 2020, J. Phys.: Condens. Matter 32, 015502). In our tests it is 0.7 eV too wide in TiO₂, whose shell is empty, and in LiCoO₂, whose cobalt has no moment, it is 6.5 eV where HSE06 gives 4.2.", "At each structure's end our DFT code searched for a lower electronic state, with the net spin free. The atoms were held in that search, so it can miss a state that is lower only once they have moved. At a charge of +5 the state that counts is that search's, with opposed moments and no net spin, and lies 2.51 eV below the state with no net spin from which the search began, which is part of its gain on relaxing. At a charge of +4 the state that counts is that search's, with three unpaired electrons, and lies 0.12 eV below the state with one unpaired electron from which the search began, which is part of its gain on relaxing.", "At a charge of +5 the defect was also relaxed from the structure and spin that it has in HSE06, which gave no clearly lower state that it holds tightly. At a charge of +4 the defect was also relaxed from the structure and spin that it has in HSE06, which gave no clearly lower state that it holds tightly.", "With r²SCAN, VASP also relaxed the states that are stable or nearly so in a larger supercell, of 190 atoms whose images lie 13.7 Å apart, and corrected them likewise. That changed their energies by +0.11 eV at +5, +0.25 eV at +4, +0.03 eV at +3, +0.05 eV at +2, 0.00 eV at +1 and −0.12 eV at 0. DD-RSH-CAM wasn't run in that cell, and its energies at those charges are given the same changes. A still larger cell might move a level by up to as much again, either way. Any other charge takes the change of the nearest one that was repeated without a trapped carrier, or of that one's earlier structure where the larger cell chose another. Where its own electron is spread and not trapped, that state takes the change of the one without it.", "Its levels in DD-RSH-CAM aren't settled, since at a charge of 0 a carrier has a wide orbital, which in so small a cell gains up to 0.4 eV too much by exchange with itself.", "Counting from the valence-band top, the study from r²SCAN's energies, in HSE06's gap of 5.4 eV, has (+5/+3) at 0.57 eV; (+3/+2) at 1.89 eV; (+2/+1) at 2.85 eV; (+1/0) at 5.10 eV. That puts (+5/+3) 4.86 eV, (+3/+2) 3.55 eV, (+2/+1) 2.59 eV and (+1/0) 0.33 eV below HSE06's conduction-band bottom. That study's energy at a charge of 0 isn't plain r²SCAN's, whose self-interaction tends to spread a carrier. The trapped electron's energy is taken from its orbital, as calculated in the same structure without that carrier. Not all of that study's levels are settled.", "These further numbers aren't settled. By DD-RSH-CAM's own states, at +5, +4, +3, +2, +1 and 0, (+5/+3) lies 1.13 eV above the valence-band top, (+3/+2) lies 1.70 eV above the valence-band top, (+2/+1) lies 1.82 eV below the conduction-band bottom and (+1/0) lies 0.42 eV below the conduction-band bottom. The energy of so spread an electron depends on the cell. At its one k-point, the perfect crystal's lowest empty level lies 0.23 eV above the conduction-band bottom, and the electron gains up to 0.41 eV by exchange with itself.", "At a charge of +5, +3, +2, +1 and 0 it has in effect taken one Li's site in the first supercell, so the atom without a site is the host's."]}, "run_times": ["HSE06 single point, with a search for lower states, in our DFT code, 2 runs (80 to 81 atoms): 482 to 3,009 s each on 8 vCPUs (AMD EPYC, Intel Xeon).", "HSE06 relaxation, with a search for lower states, in our DFT code, 9 runs (80 to 81 atoms): 239 to 7,432 s each on 8 vCPUs (AMD EPYC, Intel Xeon).", "HSE06 band edges of the host in our DFT code (10 atoms): 16 s on 16 vCPUs (AMD EPYC).", "HSE06 relaxation of the host's own cell in our DFT code (10 atoms): 72 s on 8 vCPUs (Intel Xeon).", "HSE06 band edges of the host in our DFT code (10 atoms): 183 s on 8 vCPUs (Intel Xeon).", "DD-RSH-CAM single point, with a search for lower states, in our DFT code (80 atoms): 613 s on 8 vCPUs (AMD EPYC).", "DD-RSH-CAM relaxation, with a search for lower states, in our DFT code, 10 runs (80 to 81 atoms): 610 to 26,524 s each on 8 vCPUs (AMD EPYC, Intel Xeon).", "DD-RSH-CAM band edges of the host in our DFT code (10 atoms): 32 s on 16 vCPUs (AMD EPYC).", "DD-RSH-CAM relaxation of the host's own cell in our DFT code (10 atoms): 115 s on 8 vCPUs (AMD EPYC).", "DD-RSH-CAM band edges of the host in our DFT code (10 atoms): 120 s on 8 vCPUs (AMD EPYC).", "HSE06 single point of a reference in our DFT code (1 atoms): 38 s on 8 vCPUs (AMD EPYC).", "r²SCAN single point, with a search for lower states, in our DFT code, 6 runs (80 to 81 atoms): 52 to 215 s each on 8 vCPUs (AMD EPYC, Intel Xeon).", "r²SCAN single point of a reference in our DFT code (1 atoms): 4 s on 8 vCPUs (AMD EPYC).", "G₀W₀ of the host in our DFT code (10 atoms): 7 s on 16 vCPUs (AMD EPYC).", "G₀W₀ of a doped supercell in our DFT code (81 atoms): 152 s on 16 vCPUs (Intel Xeon)."]}